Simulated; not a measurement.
{"material": "Im-3m Cr(110) on P6₃/mmc BaAgSb(11-20)", "family": "metals on semiconductors and insulators", "design": {"substrate": "BaAgSb", "film": "Cr", "fit": 1}, "method": "One abrupt interface between two stoichiometric slabs in vacuum, at 0 K, with the film strained to the substrate. Indices are on the axes of each space group's standard setting. Each crystal was relaxed beforehand in r²SCAN+rVV10 in VASP. The learned potential PET-MAD ranked its faces and endings, and with D3 chose the arrangement, and but for magnetic metals and some other magnets set the film's thinning and inner displacements and each slab's far face, which DFT holds as they are. r²SCAN+rVV10 in our DFT code (PAW, 480 eV, dipole correction) relaxed up to 6 Å on each side of the interface, and the same atoms of each slab alone, for up to three pairs of endings. The values are those of the pair with the highest work of separation less the cost of its two cuts, which is the potential's less what the bare slabs gain in DFT. Band edges are those of the unstrained bulk crystals in HSE06, plus any spin–orbit shift from r²SCAN in VASP, lined up by the atoms' potentials in each slab's middle, and followed to the interface along any field there.", "check_against_measurements": {"summary": "The barriers were compared with published measurements on 249 pairs, whatever face was measured and with a pair's two barriers related by its measured gap, and were 0.45 eV off for electrons and 0.53 for holes (root mean square), with the largest misses on wide gaps. Their differences between two substrates under one metal beat predicting none, though for electrons only narrowly without the gaps of over 5 eV, but those between two metals on one substrate didn't: they were 0.44 eV off against 0.38, though 70% of those measured at 0.2 eV or more had the right sign. The works were compared with those of 62 pairs, mostly from liquid drops on ceramics or glass and then raised by 28% (the median by which the solid metals' calculated surface energies exceed their liquids' measured surface tensions), and were 0.76 J/m² too high on average, most of all on nitrides, SiC and diamond, and their differences were worse than predicting none (1.04 against 0.54 J/m²). The dipole is unchecked. Where two metals' barriers were calculated to differ by 0.65 eV or more, the measured difference was typically a third of that, so a ranking of metals is the calculation's, and may not hold in real contacts. The 25 electron barriers that were calculated at 0.6 eV or less, with 1.5 eV or more for holes, were 0.5 eV too low on average. About a fifth of the library was added after this comparison: most of its magnets, ordered alloys and semimetals, every crystal of over 24 atoms, and those with Pr, Nd or a noble gas. Eleven electron barriers with those metals, seven of them Cr's, were then 0.77 eV off, or 0.43 without Cr on BN, which was 2.2 eV too low. Three more were stopped unfinished.", "properties": {"electron barrier": {"bar": "missed, with an error in a change of substrate of 0.63 eV, against a bar of 0.40 and 1.31 for predicting no change", "least_change_taken_as_resolved": "0.65 eV"}, "hole barrier": {"bar": "missed, with an error in a change of substrate of 0.80 eV, against a bar of 0.40 and 1.71 for predicting no change", "least_change_taken_as_resolved": "0.8 eV"}}, "failed": {"a barrier's change between two metals on one substrate": "an error of 0.44 eV, against a bar of 0.40 and 0.38 for predicting no change", "work of separation": "an error in a change of 1.04 J/m², against a bar of 0.45 and 0.54 for predicting no change"}}, "known_limit": "Against measurements of liquid metals on crystals with a gap, this method's works of separation did worse than predicting no change. They are those of ideal, clean faces, and can be many times the measured ones, above all on diamond, SiC and nitrides.", "warnings": ["r²SCAN makes chromium's moments several times too large, and its real order is a spin-density wave, so these values needn't be real chromium's.", "Chromium's calculated lattice constant is 2.3% over the measured one, so the strains aren't real chromium's.", "Nothing tests how far the two crystals would react in time, or whether this interface could be grown. Other faces, endings or oxygen contents can give very different values."], "substrate": {"formula": "BaAgSb", "space_group": "P6_3/mmc", "lattice_lengths_A": [4.844, 4.844, 9.208], "face": "(11-20)", "cells_in_the_ending": 1, "outer_planes_before_relaxing": "Ba₂Ag₂Sb₂, Ba₂Ag₂Sb₂ at 2.4 Å", "on_the_relaxed_bare_face": "each element's outermost atom lies at a depth of 0.0 Å for Sb, 0.2 Å for Ba and 0.4 Å for Ag", "hse06_gap_eV": 0.35, "r2scan_rvv10_gap_without_spin_orbit_coupling_eV": 0.26, "spin_orbit_coupling_included": true, "bare_ionisation_energy_eV": 3.38, "bare_electron_affinity_eV": 3.02}, "film": {"formula": "Cr", "space_group": "Im-3m", "lattice_lengths_A": [2.951, 2.951, 2.951], "face": "(110)", "cells_in_the_ending": 1, "outer_planes_before_relaxing": "Cr₂, Cr₂ at 2.1 Å", "space_group_note": "The group is that without the spins. The cell was relaxed in a magnetic order of lower symmetry.", "note": "The lattice lengths are the unstrained crystal's, and the bare levels the strained film's.", "bare_work_function_eV": 4.65}, "fit": "6 cells of Cr(110) on 1 of BaAgSb(11-20), with [1-10] along [1-100], in 77.3 Å² and 132 atoms; the film is strained by +4.0% and +0.5% in the plane and −2.5% along its normal", "values": {"electron_barrier_eV": 0.21, "hole_barrier_eV": 0.15, "work_of_separation_J_per_m2": 2.06, "shortest_distance_across_A": 2.67, "interface_dipole_eV": 1.42}, "standard_errors": {}, "definitions": {"electron_barrier_eV": "The substrate's conduction edge less the Fermi level.", "hole_barrier_eV": "The Fermi level less the substrate's valence edge.", "work_of_separation_J_per_m2": "The energy to part the interface into two relaxed slabs, with the film still strained.", "shortest_distance_across_A": "The shortest distance between an atom of the substrate and one of the film.", "interface_dipole_eV": "How far joining raises the film's levels against the substrate's, from where a common vacuum level puts them."}, "search": ["the learned potential PET-MAD, with D3's dispersion, relaxed 32 placings, and has a work of separation of 2.19 J/m² for this one", "BaAgSb ends, before relaxing and in one cell of its face, in Ba₂Ag₂Sb₂, Ba₂Ag₂Sb₂ at 2.4 Å", "Cr ends, before relaxing and in one cell of its face, in Cr₂, Cr₂ at 2.1 Å", "the potential has no spin, and was given V in place of Cr", "in the search, magnetic Cr kept its bulk's structure throughout"], "other_endings": [], "bonding": "shortest distance across 2.67 Å (Cr–Ag, the film's atom first); contacts within 1.17 times their covalent radii and 0.7 Å of both atoms' shortest: Cr–Ag 7.8 per nm² at 2.67–2.94 Å, Cr–Sb 7.8 per nm² at 2.73–2.91 Å, Cr–Ba 7.8 per nm² at 2.97–3.52 Å", "magnetism": ["bulk Cr is antiferromagnetic, with 2.7 µB on Cr, which came lowest from 3 collinear starts in VASP's r²SCAN before it was relaxed, by 293 meV for each magnetic atom; longer and non-collinear orders weren't tried, and the real crystal's may differ", "in our DFT code's spheres, which differ from VASP's, its magnetic atoms nearest the interface have 2.9 to 3.0 µB on Cr, against 3.1 µB on Cr at the bare face; inside the slab they have 2.6 µB on Cr", "Cr's cells are counted as magnetic ones, and its slab's moments needn't cancel", "with spins started as in the bulk, the joined cell has 0.0 µB, and its parts 0.0"], "moments_of_the_structures_atoms_bohr_magnetons": [0.0, -0.0, -0.0, 0.0, 0.0, -0.0, 0.0, -0.0, -0.0, 0.0, 0.0, -0.0, -0.0, 0.0, -0.0, 0.0, 0.0, -0.0, -0.0, -0.0, -0.0, 0.0, 0.0, -0.0, 0.0, -0.0, -0.0, 0.0, 0.0, -0.0, 0.0, -0.0, -0.0, 0.0, 0.0, -0.0, -0.0, 0.0, -0.0, 0.0, 0.0, -0.0, 0.0, -0.0, -0.0, 0.0, 0.0, -0.0, 0.0, -0.0, -0.0, 0.0, 0.01, -0.01, -0.01, 0.01, 0.01, -0.01, -0.04, 0.04, 3.09, -3.09, 2.6, -2.6, 2.6, -2.61, 2.64, -2.65, 2.65, -2.5, 3.05, -2.98, 3.09, -3.09, 2.6, -2.6, 2.61, -2.6, 2.66, -2.64, 2.56, -2.69, 2.92, -2.96, 3.09, -3.09, 2.6, -2.6, 2.61, -2.61, 2.65, -2.66, 2.62, -2.56, 2.93, -2.92, 3.09, -3.09, 2.6, -2.6, 2.6, -2.6, 2.66, -2.65, 2.7, -2.66, 3.0, -3.05, 3.09, -3.09, 2.6, -2.6, 2.6, -2.6, 2.64, -2.66, 2.68, -2.7, 2.97, -3.0, 3.09, -3.09, 2.6, -2.6, 2.61, -2.61, 2.65, -2.65, 2.5, -2.63, 2.98, -2.93], "structure": {"cell_A": [[8.39, 0.0, 0.0], [0.0, 9.208, 0.0], [0.0, 0.0, 48.0]], "symbols": "Ba Ba Ag Ag Sb Sb Ba Ba Ag Ag Sb Sb Ba Ba Ag Ag Sb Sb Ba Ba Ag Ag Sb Sb Ba Ba Ag Ag Sb Sb Ba Ba Ag Ag Sb Sb Ba Ba Ag Ag Sb Sb Ba Ba Ag Ag Sb Sb Ba Ba Ag Ag Sb Sb Ba Ba Ag Ag Sb Sb Cr Cr Cr Cr Cr Cr Cr Cr Cr Cr Cr Cr Cr Cr Cr Cr Cr Cr Cr Cr Cr Cr Cr Cr Cr Cr Cr Cr Cr Cr Cr Cr Cr Cr Cr Cr Cr Cr Cr Cr Cr Cr Cr Cr Cr Cr Cr Cr Cr Cr Cr Cr Cr Cr Cr Cr Cr Cr Cr Cr Cr Cr Cr Cr Cr Cr Cr Cr Cr Cr Cr Cr", "substrate_atoms": 60, "positions_from_the_learned_potential_A": [[4.2, 9.21, 6.91], [4.19, 4.61, 6.91], [1.06, 2.3, 7.17], [7.33, 6.89, 7.17], [1.6, 6.9, 6.73], [6.8, 2.31, 6.73], [8.39, 9.21, 9.26], [8.39, 4.6, 9.27], [5.69, 2.3, 9.26], [2.7, 6.91, 9.26], [5.54, 6.91, 9.25], [2.85, 2.3, 9.25], [4.2, 0.0, 11.7], [4.2, 4.6, 11.7], [1.4, 2.3, 11.7], [6.99, 6.91, 11.7], [1.4, 6.91, 11.7], [6.99, 2.3, 11.7], [8.39, 0.0, 14.12], [8.39, 4.6, 14.12], [5.59, 2.3, 14.12], [2.8, 6.91, 14.12], [5.59, 6.91, 14.12], [2.8, 2.3, 14.12], [4.2, 0.0, 16.54], [4.2, 4.6, 16.54], [1.4, 2.3, 16.54], [6.99, 6.91, 16.54], [1.4, 6.91, 16.54], [6.99, 2.3, 16.54], [8.39, 0.0, 18.96], [8.39, 4.6, 18.96], [5.59, 2.3, 18.96], [2.8, 6.91, 18.96], [5.59, 6.91, 18.96], [2.8, 2.3, 18.96], [4.2, 0.0, 21.38], [4.2, 4.6, 21.38], [1.4, 2.3, 21.38], [6.99, 6.91, 21.38], [1.4, 6.91, 21.38], [6.99, 2.3, 21.38], [8.39, 0.0, 23.81], [8.39, 4.6, 23.81], [5.59, 2.3, 23.81], [2.8, 6.91, 23.81], [5.59, 6.91, 23.81], [2.8, 2.3, 23.81], [4.11, 0.0, 26.21], [4.28, 4.6, 26.2], [1.4, 2.5, 26.21], [6.99, 7.1, 26.21], [1.47, 6.76, 26.23], [6.92, 2.17, 26.23], [0.39, 0.06, 28.28], [7.99, 4.67, 28.28], [5.65, 1.66, 28.79], [2.74, 6.25, 28.81], [5.61, 7.46, 28.81], [2.76, 2.87, 28.81], [3.13, 6.04, 41.27], [1.03, 7.57, 41.27], [1.03, 6.04, 39.23], [3.13, 7.57, 39.23], [3.13, 6.04, 37.2], [1.03, 7.57, 37.2], [1.03, 6.04, 35.16], [3.13, 7.57, 35.16], [3.13, 6.04, 33.13], [1.03, 7.57, 33.13], [1.03, 6.04, 31.1], [3.13, 7.57, 31.1], [7.32, 6.04, 41.27], [5.22, 7.57, 41.27], [5.22, 6.04, 39.23], [7.32, 7.57, 39.23], [7.32, 6.04, 37.2], [5.22, 7.57, 37.2], [5.22, 6.04, 35.16], [7.32, 7.57, 35.16], [7.32, 6.04, 33.13], [5.22, 7.57, 33.13], [5.22, 6.04, 31.1], [7.32, 7.57, 31.1], [3.13, 9.11, 41.27], [1.03, 1.43, 41.27], [1.03, 9.11, 39.23], [3.13, 1.43, 39.23], [3.13, 9.11, 37.2], [1.03, 1.43, 37.2], [1.03, 9.11, 35.16], [3.13, 1.43, 35.16], [3.13, 9.11, 33.13], [1.03, 1.43, 33.13], [1.03, 9.11, 31.1], [3.13, 1.43, 31.1], [7.32, 9.11, 41.27], [5.22, 1.43, 41.27], [5.22, 9.11, 39.23], [7.32, 1.43, 39.23], [7.32, 9.11, 37.2], [5.22, 1.43, 37.2], [5.22, 9.11, 35.16], [7.32, 1.43, 35.16], [7.32, 9.11, 33.13], [5.22, 1.43, 33.13], [5.22, 9.11, 31.1], [7.32, 1.43, 31.1], [3.13, 2.97, 41.27], [1.03, 4.5, 41.27], [1.03, 2.97, 39.23], [3.13, 4.5, 39.23], [3.13, 2.97, 37.2], [1.03, 4.5, 37.2], [1.03, 2.97, 35.16], [3.13, 4.5, 35.16], [3.13, 2.97, 33.13], [1.03, 4.5, 33.13], [1.03, 2.97, 31.1], [3.13, 4.5, 31.1], [7.32, 2.97, 41.27], [5.22, 4.5, 41.27], [5.22, 2.97, 39.23], [7.32, 4.5, 39.23], [7.32, 2.97, 37.2], [5.22, 4.5, 37.2], [5.22, 2.97, 35.16], [7.32, 4.5, 35.16], [7.32, 2.97, 33.13], [5.22, 4.5, 33.13], [5.22, 2.97, 31.1], [7.32, 4.5, 31.1]], "relaxed_positions_A": [[4.2, 9.21, 6.91], [4.19, 4.61, 6.91], [1.06, 2.3, 7.17], [7.33, 6.89, 7.17], [1.6, 6.9, 6.73], [6.8, 2.31, 6.73], [8.39, 9.21, 9.26], [8.39, 4.6, 9.27], [5.69, 2.3, 9.26], [2.7, 6.91, 9.26], [5.54, 6.91, 9.25], [2.85, 2.3, 9.25], [4.2, 0.0, 11.7], [4.2, 4.6, 11.7], [1.4, 2.3, 11.7], [6.99, 6.91, 11.7], [1.4, 6.91, 11.7], [6.99, 2.3, 11.7], [8.39, 0.0, 14.12], [8.39, 4.6, 14.12], [5.59, 2.3, 14.12], [2.8, 6.91, 14.12], [5.59, 6.91, 14.12], [2.8, 2.3, 14.12], [4.2, 0.0, 16.54], [4.2, 4.6, 16.54], [1.4, 2.3, 16.54], [6.99, 6.91, 16.54], [1.4, 6.91, 16.54], [6.99, 2.3, 16.54], [8.39, 0.0, 18.96], [8.39, 4.6, 18.96], [5.59, 2.3, 18.96], [2.8, 6.91, 18.96], [5.59, 6.91, 18.96], [2.8, 2.3, 18.96], [4.2, 0.0, 21.38], [4.2, 4.6, 21.38], [1.4, 2.3, 21.38], [6.99, 6.91, 21.38], [1.4, 6.91, 21.38], [6.99, 2.3, 21.38], [8.39, 0.0, 23.81], [8.39, 4.6, 23.81], [5.59, 2.3, 23.81], [2.8, 6.91, 23.81], [5.59, 6.91, 23.81], [2.8, 2.3, 23.81], [4.09, 0.02, 26.26], [4.29, 4.63, 26.26], [1.4, 2.48, 26.22], [6.98, 7.08, 26.22], [1.44, 6.8, 26.21], [6.95, 2.19, 26.21], [0.35, 0.06, 28.37], [8.03, 4.67, 28.37], [5.69, 1.72, 28.76], [2.7, 6.31, 28.77], [5.57, 7.41, 28.76], [2.81, 2.81, 28.77], [3.13, 6.02, 41.4], [1.03, 7.55, 41.4], [1.03, 6.02, 39.37], [3.13, 7.55, 39.37], [3.13, 6.02, 37.33], [1.03, 7.55, 37.33], [1.03, 6.02, 35.25], [3.13, 7.55, 35.25], [3.15, 6.02, 33.16], [1.04, 7.54, 33.18], [1.03, 6.06, 31.11], [3.16, 7.59, 31.07], [7.32, 6.02, 41.4], [5.23, 7.55, 41.4], [5.23, 6.02, 39.37], [7.32, 7.55, 39.37], [7.32, 6.02, 37.33], [5.23, 7.55, 37.33], [5.23, 6.02, 35.25], [7.33, 7.56, 35.25], [7.31, 6.02, 33.18], [5.23, 7.55, 33.16], [5.2, 5.99, 31.06], [7.33, 7.51, 31.07], [3.13, 9.09, 41.4], [1.03, 1.42, 41.4], [1.03, 9.09, 39.37], [3.13, 1.42, 39.37], [3.13, 9.09, 37.33], [1.03, 1.42, 37.33], [1.04, 9.09, 35.25], [3.13, 1.42, 35.25], [3.17, 9.09, 33.17], [1.04, 1.42, 33.18], [1.04, 9.07, 31.26], [3.15, 1.38, 31.07], [7.32, 9.09, 41.4], [5.23, 1.42, 41.4], [5.23, 9.09, 39.37], [7.32, 1.42, 39.37], [7.32, 9.09, 37.33], [5.23, 1.42, 37.33], [5.23, 9.09, 35.25], [7.32, 1.41, 35.25], [7.3, 9.09, 33.17], [5.21, 1.42, 33.16], [5.26, 9.1, 31.02], [7.33, 1.45, 31.11], [3.13, 2.95, 41.4], [1.03, 4.49, 41.4], [1.03, 2.95, 39.37], [3.13, 4.49, 39.37], [3.13, 2.95, 37.33], [1.03, 4.49, 37.33], [1.03, 2.95, 35.25], [3.13, 4.48, 35.25], [3.13, 2.95, 33.16], [1.05, 4.48, 33.17], [1.03, 2.91, 31.07], [3.1, 4.5, 31.02], [7.32, 2.95, 41.4], [5.23, 4.49, 41.4], [5.23, 2.95, 39.37], [7.32, 4.49, 39.37], [7.32, 2.95, 37.33], [5.23, 4.49, 37.33], [5.22, 2.95, 35.25], [7.32, 4.48, 35.25], [7.31, 2.94, 33.18], [5.19, 4.48, 33.17], [5.2, 2.98, 31.07], [7.32, 4.46, 31.25]], "largest_force_eV_per_A": 0.057}, "run_times": ["structure search with the learned potential PET-MAD and D3 (132 atoms): 148 s on 16 vCPUs (AMD EPYC).", "r²SCAN+rVV10 potentials and edges of a bulk crystal in our DFT code (6 atoms): 6 s on 16 vCPUs (AMD EPYC).", "HSE06 band edges of a bulk crystal in our DFT code (6 atoms): 11 s on 16 vCPUs (AMD EPYC).", "r²SCAN+rVV10 relaxation of a slab in our DFT code, 2 runs (60 to 132 atoms): 73 to 2,007 s each on 16 vCPUs (Intel Xeon).", "r²SCAN+rVV10 single point of a slab in our DFT code (132 atoms): 604 s on 60 vCPUs (Intel Xeon).", "r²SCAN+rVV10 single point of a slab in our DFT code, 2 runs (60 to 72 atoms): 144 to 347 s each on 16 vCPUs (Intel Xeon).", "r²SCAN+rVV10 relaxation of a slab in our DFT code (72 atoms): 545 s on 16 vCPUs (Intel Xeon)."]}